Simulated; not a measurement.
{"reaction": "[Cu(H₂O)₄]⁺ + C₁₀H₈N₂ ⇌ [Cu(C₁₀H₈N₂)(H₂O)₂]⁺ + 2 H₂O", "what": "Binding of C₁₀H₈N₂, to give Cu(I) with 1 × 2,2′-bipyridine, at a net charge of +1", "ligand": {"name": "2,2′-bipyridine", "as_a_neutral_molecule": "C₁₀H₈N₂", "SMILES_without_its_movable_protons,_and_with_its_donors_numbered": "[n:1]1ccccc1-c1cccc[n:2]1"}, "about": "An equilibrium in water at 25 °C and infinite dilution, of the sort that decides what wet etches, cleans and polishes dissolve and keep in solution. A complex here has one central atom, and is given in its lowest form found, with whatever number of bound waters that has. Ions and ligands are crossed to fill series, so many of these species would really precipitate, polymerise or react further, or form too slowly to be seen, and none of that is considered.", "series": ["Binding of C₁₀H₈N₂, to give M(I) with 1 × 2,2′-bipyridine, at a net charge of +1", "Binding of L, with a charge of 0, to give Cu(I) with 1 × L, at a net charge of +1", "Binding of C₁₀H₈N₂, to give Cu(I) with n × 2,2′-bipyridine, at a net charge of +1"], "method": {"solvent": "There are two models of the water, both inside a continuum. The fuller one gives each solute 12 explicit outer waters, beyond any that are bound to its centre. The other has no outer waters. The continuum has no hydrogen bonds, and hydrates small or highly charged ions too weakly, so without outer waters a reaction that neutralises charge is often too favourable by many powers of ten.", "structures": "The learned potential OrbMol-v2, with a cheap continuum and corrections from DFT, searched the number of bound waters, the donors, the protons' places, the shape and the conformation. The lowest forms were then relaxed in B3LYP-D4 by PySCF, in C-PCM water with SMD's radii, with def2-SVP on H to F, def2-TZVP on heavier atoms (less the main groups' f functions), and diffuse functions on N, chalcogens and halogens. They were ranked by their free energy in ωB97M-V, the main method, less 8 kJ/mol for each bound water, which is our estimate of its gain from outer waters. The lowest was given outer waters, as were any close second and any likely form with one or two more bound waters, which may last only among outer ones. The lowest of those was then taken, by that method and the potential's vibrations, or by DFT's own where those were in doubt. It's used in every method. The model with no outer waters uses the form from which that cluster was begun, which needn't be its own lowest. Except under its clusters, a species is described below as it is with no outer waters.", "outer_waters": "The learned potential searched about 250 arrangements of the outer waters on that form, and B3LYP-D4 relaxed the whole of the likeliest cluster in which the solute keeps its protons and ligands. Its vibrations are from one-sided differences of DFT's forces, less the potential's estimate of their anharmonic error. A solute X has the chemical potential of X(H₂O)₁₂, less that of (H₂O)₁₂ at a twelfth of the liquid's concentration. One minimum so stands for the liquid's many arrangements. Bound waters may come off as it relaxes, which leaves more than 12 outer ones, and those further ones are subtracted at water's own chemical potential. The solute's conformation isn't searched again among the waters, so it may keep an inner hydrogen bond that they would really open. A free ligand, or an ion with only water's ligands, usually has the mean of two or three independent searches. Any CCSD(T) value with outer waters is ωB97M-V's, plus what CCSD(T) changes in the reaction without them, in which each proton is for this counted as H₃O⁺ less H₂O. There is none if a species has another form among the waters.", "free_energies": "All methods share the terms for nuclear motion: a rigid rotor with B3LYP-D4's unscaled harmonic vibrations, from differences of its forces, with Grimme's free-rotor entropy for modes under about 100 cm⁻¹. Small imaginary wavenumbers, which waters' nearly free turns often give, count as real. The terms include the spin's multiplicity and the symmetry number, which for a complex and its clusters is that of its donors on the nearest ideal polyhedron, halved if it's chiral and its ligand isn't. A linear complex has the whole molecule's, if that is larger. Other forms, conformers and orbital degeneracy aren't counted. Solutes are at 1 mol/L, and water is the pure liquid.", "energies": "Final energies are single points by PySCF, in the def2-TZVPD basis with density fitting, in SMD's continuum of water at 25 °C, with SMD18's radii for Br and I and at least 2 Å for each metal. Elements past Kr have def2's scalar-relativistic core potentials, and there is no other relativity, no spin–orbit coupling and no counterpoise correction. The second continuum is C-PCM, with 1.2 times the van der Waals radii (1.32 Å for H, and at least 2.4 Å for metals) and no surface tensions. The values in a vacuum are on the same structures. There most ions with two or more negative charges don't bind their last electrons, which only the basis holds in. ωB97M-V was repeated in def2-QZVPPD, as a check of the basis. Psi4 repeated ωB97M-V as a second code, with PCMSolver's IEF-PCM on the same spheres, in the median of five tilings. It began from PySCF's orbitals in a small basis, and took from PySCF SMD's surface tensions and any core potentials' integrals.", "water": "With outer waters, a water molecule's chemical potential is the step from (H₂O)₁₂ to (H₂O)₁₃, by the means of about 16 searches of each. Without them, it's that of one molecule in the continuum, at 55.34 mol/L.", "properties": "Charges, spins and Wiberg's bond orders are of ωB97M-V's orbitals in SMD, in intrinsic atomic orbitals that are built on the free atoms' Hartree–Fock orbitals. The frontier levels are that calculation's too, where the lowest empty one is often a diffuse state, and the dipole is about the centre of mass.", "tests": "Of 464 species that were searched again with twice the starts, 13 came out over 14 kJ/mol lower with outer waters, which is 2.5 powers of ten in a constant, and 13 as much higher. The largest fall was 25 kJ/mol. Of 925 searches of outer waters on ions that had several, 1 ended over 25 kJ/mol above their middle one, or the lower of two. Such a stray is left out, but wouldn't be noticed in a complex with a ligand, which nearly always has only one. In 189 reactions with no outer waters, ωB97M-V/def2-QZVPPD was 2.9 kJ/mol from the main method on average (4.2% of their free energies' mean size). In 189 reactions with no outer waters, ωB97M-V by Psi4 was 0.9 kJ/mol from the main method on average (1.3% of their free energies' mean size).", "runs": "The runs below include those on rival forms, whose warnings needn't apply to the forms that are used."}, "results": [{"model": "with 12 outer waters", "equation": "[Cu(H₂O)₄]⁺ + C₁₀H₈N₂ ⇌ [Cu(C₁₀H₈N₂)(H₂O)₂]⁺ + 2 H₂O", "known_error": "Against 553 binding constants that were measured, or follow from measured constants, ωB97M-V's values with 12 outer waters were 2.5 powers of ten off on average (50% of their mean size), with a mean error of +1.8. The other methods' average misses were: PBE0-D3(BJ) 3.3, r²SCAN-D4 2.9, CCSD(T) 2.5 (on 131). Between like-charged cases that differ only in the ion or the ligand, the 2741 changes were off by 67% of their measured mean size, and 92% of the 1754 of a power of ten or more had the right sign. Within one oxidation state, the 2708 changes were off by 67% of their measured mean size, and 92% of the 1736 of a power of ten or more had the right sign. The check of ωB97M-V, whose marks were 2 powers of ten, 50% and 85%, was missed. For the 172 with a ligand that we class, like this one, as binding by two donors, the mean error was +2.3, with a standard deviation of 1.8. For the 8 with this case's charges, the mean error was +0.3, with a standard deviation of 1.5. For the 5 with this ion, the mean error was −1.1, with a standard deviation of 1.3. For the 3 with this ligand, the mean error was +3.6.", "scatter": "Independent searches of one solute's outer waters scatter by about 6 kJ/mol, which here is a standard deviation of about 1.4 in the value.", "log₁₀ K of binding": {"ωB97M-V": 7.9, "PBE0-D3(BJ)": 9.8, "r²SCAN-D4": 12.0}, "agreement": "The 3 methods agree in sign, and span 4.1, or 52% of ωB97M-V's value. They share the structures and the model of the water, whose errors aren't in that spread."}, {"model": "with no outer waters", "equation": "[Cu(H₂O)₄]⁺ + C₁₀H₈N₂ ⇌ [Cu(C₁₀H₈N₂)(H₂O)₂]⁺ + 2 H₂O", "known_error": "Against 553 binding constants that were measured, or follow from measured constants, ωB97M-V's values with no outer waters were 9.3 powers of ten off on average (185% of their mean size), with a mean error of +9.3. The other methods' average misses were: PBE0-D3(BJ) 10.0, r²SCAN-D4 10.1, LC-ωPBE-D3(BJ) 10.4, CCSD(T) 9.1 (on 188). Between like-charged cases that differ only in the ion or the ligand, the 2741 changes were off by 121% of their measured mean size, and 93% of the 1754 of a power of ten or more had the right sign. Within one oxidation state, the 2708 changes were off by 120% of their measured mean size, and 93% of the 1736 of a power of ten or more had the right sign. The check of ωB97M-V, whose marks were 2 powers of ten, 50% and 85%, was missed. For the 172 with a ligand that we class, like this one, as binding by two donors, the mean error was +9.8, with a standard deviation of 4.6. For the 8 with this case's charges, the mean error was +3.2, with a standard deviation of 1.3. For the 5 with this ion, the mean error was +1.9, with a standard deviation of 2.8. For the 3 with this ligand, the mean error was +4.7.", "log₁₀ K of binding": {"ωB97M-V": 10.1, "PBE0-D3(BJ)": 12.3, "r²SCAN-D4": 14.8, "LC-ωPBE-D3(BJ)": 13.1}, "agreement": "The 4 methods agree in sign, and span 4.7, or 47% of ωB97M-V's value. They share the structures and the model of the water, whose errors aren't in that spread.", "in_another_continuum": {"ωB97M-V in C-PCM": 11.2}, "repeats": {"ωB97M-V": 10.1, "ωB97M-V/def2-QZVPPD": 9.92, "ωB97M-V by Psi4": 10.09}}], "free_energy's_parts_kJ_per_mol": {"ωB97M-V energy in a vacuum": -108.3, "ωB97M-V SMD solvation": 52.3, "B3LYP-D4 nuclear motion, with spin and symmetry": -1.6, "total with no outer waters": -57.6, "ωB97M-V change to the model with outer waters": 12.8, "total with 12 outer waters": -44.9}, "species": [{"species": "[Cu(H₂O)₄]⁺", "spin": "singlet", "coordination_number": 4, "shape": "tetrahedral", "bonds_to_the_centre": [{"donor": "H₂O", "B3LYP-D4_lengths_Å": [2.13, 2.135, 2.158, 2.171], "ωB97M-V_bond_orders": [0.12, 0.11, 0.1, 0.1]}], "ωB97M-V_charges_e": {"Cu": 0.76, "H₂O, on average": 0.06}, "most_positive_proton": {"on": "O", "ωB97M-V_charge_e": 0.43, "B3LYP-D4_bond_length_Å": 0.97}, "ωB97M-V_levels_eV": {"highest filled": -8.526, "lowest empty": 0.333}, "ωB97M-V_dipole_D": 4.19, "ωB97M-V_SMD_solvation_energy_kJ_per_mol": -285.2, "B3LYP-D4_zero_point_energy_kJ_per_mol": 247.7, "B3LYP-D4_symmetric_stretch_of_the_bonds_to_the_centre_cm⁻¹": 277, "symmetry_number": 12, "searched": {"relaxations by the learned potential": 264, "constitutions ranked by DFT": 9, "forms that DFT began to relax": 6}, "other_forms": [{"form": "[Cu(H₂O)₃]⁺", "spin": "singlet", "shape": "T-shaped", "donors": {"H₂O": 3}, "free_energy_above_it_with_no_outer_waters_kJ_per_mol": {"ωB97M-V": -3.2, "PBE0-D3(BJ)": -3.8, "r²SCAN-D4": -4.4, "LC-ωPBE-D3(BJ)": -6.5}}, {"form": "[Cu(H₂O)₂]⁺", "spin": "singlet", "shape": "linear", "donors": {"H₂O": 2}, "free_energy_above_it_with_no_outer_waters_kJ_per_mol": {"ωB97M-V": -0.9, "PBE0-D3(BJ)": -2.3, "r²SCAN-D4": 0.8, "LC-ωPBE-D3(BJ)": -6.2}}], "forms_compared_with_outer_waters": {"about": "Each is from its own search, and as DFT left it. Their free energies are by ωB97M-V and the learned potential's vibrations, and are unsure by about 10 kJ/mol. ", "forms": [{"form": "[Cu(H₂O)₄]⁺", "spin": "singlet", "shape": "tetrahedral", "donors": {"H₂O": 4}, "free_energy_kJ_per_mol": 0}, {"form": "[Cu(H₂O)₃]⁺", "spin": "singlet", "shape": "trigonal planar", "donors": {"H₂O": 3}, "free_energy_kJ_per_mol": 6}]}, "its_clusters_with_outer_waters": [{"hydrogen_bonds_given_to_the_outer_waters": 8, "hydrogen_bonds_taken_from_them": 4, "ωB97M-V_charge_on_them_e": 0.31, "B3LYP-D4_bonds_to_the_centre_Å": {"H₂O": [2.062, 2.175, 2.176, 2.201]}, "ωB97M-V_chemical_potential_less_that_with_no_outer_waters_kJ_per_mol": -1.8}, {"hydrogen_bonds_given_to_the_outer_waters": 8, "hydrogen_bonds_taken_from_them": 4, "ωB97M-V_charge_on_them_e": 0.32, "B3LYP-D4_bonds_to_the_centre_Å": {"H₂O": [2.064, 2.183, 2.183, 2.208]}, "ωB97M-V_chemical_potential_less_that_with_no_outer_waters_kJ_per_mol": -3.8}]}, {"species": "C₁₀H₈N₂", "spin": "singlet", "ωB97M-V_most_negative_donor's_charge_e": -0.4, "ωB97M-V_levels_eV": {"highest filled": -8.95, "lowest empty": 0.47}, "ωB97M-V_dipole_D": 5.25, "ωB97M-V_SMD_solvation_energy_kJ_per_mol": -44.4, "B3LYP-D4_zero_point_energy_kJ_per_mol": 414.4, "symmetry_number": 2, "searched": {"relaxations by the learned potential": 176, "constitutions ranked by DFT": 1, "forms that DFT began to relax": 2}, "its_clusters_with_outer_waters": [{"hydrogen_bonds_given_to_the_outer_waters": 0, "hydrogen_bonds_taken_from_them": 2, "ωB97M-V_charge_on_them_e": -0.2, "ωB97M-V_chemical_potential_less_that_with_no_outer_waters_kJ_per_mol": 11.1}, {"hydrogen_bonds_given_to_the_outer_waters": 0, "hydrogen_bonds_taken_from_them": 2, "ωB97M-V_charge_on_them_e": -0.2, "ωB97M-V_chemical_potential_less_that_with_no_outer_waters_kJ_per_mol": 5.3}, {"hydrogen_bonds_given_to_the_outer_waters": 0, "hydrogen_bonds_taken_from_them": 2, "ωB97M-V_charge_on_them_e": -0.19, "ωB97M-V_chemical_potential_less_that_with_no_outer_waters_kJ_per_mol": 10.2}]}, {"species": "[Cu(C₁₀H₈N₂)(H₂O)₂]⁺", "spin": "singlet", "coordination_number": 4, "shape": "distorted tetrahedral", "bonds_to_the_centre": [{"donor": "ring N of C₁₀H₈N₂", "B3LYP-D4_lengths_Å": [2.06, 2.068], "ωB97M-V_bond_orders": [0.15, 0.15]}, {"donor": "H₂O", "B3LYP-D4_lengths_Å": [2.143, 2.169], "ωB97M-V_bond_orders": [0.11, 0.1]}], "ωB97M-V_charges_e": {"Cu": 0.75, "C₁₀H₈N₂": 0.13, "H₂O, on average": 0.06}, "most_positive_proton": {"on": "O", "ωB97M-V_charge_e": 0.428, "B3LYP-D4_bond_length_Å": 0.97}, "ωB97M-V_levels_eV": {"highest filled": -8.059, "lowest empty": -0.099}, "ωB97M-V_dipole_D": 4.45, "ωB97M-V_SMD_solvation_energy_kJ_per_mol": -215.7, "B3LYP-D4_zero_point_energy_kJ_per_mol": 544.0, "symmetry_number": 2, "searched": {"relaxations by the learned potential": 220, "constitutions ranked by DFT": 11, "forms that DFT began to relax": 9}, "other_forms": [{"form": "[Cu(C₁₀H₈N₂)(H₂O)]⁺", "spin": "singlet", "shape": "trigonal planar", "donors": {"ring N of C₁₀H₈N₂": 2, "H₂O": 1}, "free_energy_above_it_with_no_outer_waters_kJ_per_mol": {"ωB97M-V": -6.3, "PBE0-D3(BJ)": -5.6, "r²SCAN-D4": 3.2, "LC-ωPBE-D3(BJ)": -8.6}}], "B3LYP-D4_harmonic_wavenumbers_cm⁻¹": "35i 13 24 39 67 73 76 87 116 144 169 219 224 230 283 359 364 376 416 427 449 452 461 492 568 636 661 665 757 761 775 781 848 919 924 997 999 1027 1033 1040 1041 1053 1079 1090 1117 1130 1155 1174 1295 1313 1319 1335 1346 1450 1468 1496 1515 1576 1579 1617 1631 1644 1653 3196 3196 3203 3203 3219 3220 3230 3241 3760 3761 3834 3835", "B3LYP-D4_atoms_Å": "Cu 0.000 0.000 0.000; N -0.697 1.334 -1.418; C -0.818 1.133 -2.737; C -1.321 2.104 -3.602; C -1.713 3.330 -3.064; C -1.588 3.541 -1.691; C -1.073 2.517 -0.885; C -0.909 2.661 0.589; C -1.234 3.839 1.275; C -1.051 3.897 2.656; C -0.549 2.779 3.324; C -0.249 1.642 2.574; N -0.423 1.585 1.247; H -0.498 0.158 -3.112; H -1.401 1.896 -4.671; H -2.112 4.119 -3.705; H -1.891 4.493 -1.258; H -1.624 4.704 0.742; H -1.300 4.809 3.203; H -0.391 2.779 4.403; H 0.146 0.742 3.053; O 1.950 -0.886 -0.064; O -0.982 -1.930 0.129; H 2.300 -1.097 0.816; H 1.970 -1.729 -0.546; H -1.940 -1.855 0.262; H -0.670 -2.458 0.881", "forms_compared_with_outer_waters": {"about": "Each is from its own search, and as DFT left it. Their free energies are by ωB97M-V and the learned potential's vibrations, and are unsure by about 10 kJ/mol. ", "forms": [{"form": "[Cu(C₁₀H₈N₂)(H₂O)₂]⁺", "spin": "singlet", "shape": "tetrahedral", "donors": {"ring N of C₁₀H₈N₂": 2, "H₂O": 2}, "free_energy_kJ_per_mol": 0}, {"form": "[Cu(C₁₀H₈N₂)(H₂O)]⁺", "spin": "singlet", "shape": "T-shaped", "donors": {"ring N of C₁₀H₈N₂": 2, "H₂O": 1}, "free_energy_kJ_per_mol": 24}]}, "its_clusters_with_outer_waters": [{"hydrogen_bonds_given_to_the_outer_waters": 3, "hydrogen_bonds_taken_from_them": 2, "ωB97M-V_charge_on_them_e": 0.17, "B3LYP-D4_bonds_to_the_centre_Å": {"ring N of C₁₀H₈N₂": [2.02, 2.134], "H₂O": [2.066, 2.198]}, "ωB97M-V_chemical_potential_less_that_with_no_outer_waters_kJ_per_mol": 0.8}], "the_first_cluster's_B3LYP-D4_atoms_Å": "Cu 0.000 0.000 0.000; N -0.598 1.578 -1.110; C -0.846 1.564 -2.429; C -1.282 2.691 -3.124; C -1.470 3.878 -2.414; C -1.213 3.895 -1.043; C -0.773 2.725 -0.413; C -0.480 2.664 1.046; C -0.407 3.804 1.857; C -0.125 3.653 3.214; C 0.073 2.371 3.733; C -0.014 1.285 2.861; N -0.279 1.431 1.557; H -0.686 0.614 -2.944; H -1.469 2.631 -4.197; H -1.817 4.782 -2.918; H -1.365 4.809 -0.471; H -0.556 4.798 1.438; H -0.061 4.531 3.860; H 0.290 2.209 4.790; H 0.127 0.263 3.217; O 2.135 -0.523 0.033; O -0.588 -1.946 0.368; H 2.241 -0.948 0.924; H 2.300 -1.235 -0.603; H -1.556 -2.129 0.235; H -0.438 -2.128 1.331; O 2.302 -1.661 2.481; H 2.643 -1.005 3.134; H 1.389 -1.899 2.766; O -0.743 -5.627 -0.078; H -0.469 -6.533 -0.290; H 0.021 -5.041 -0.344; O -0.256 -2.477 3.008; H -0.510 -3.428 2.960; H -1.041 -2.002 3.366; O -3.145 0.117 1.358; H -3.236 -0.673 0.787; H -2.254 0.457 1.159; O -3.560 -3.639 2.637; H -2.758 -4.206 2.665; H -3.309 -2.835 3.142; O -1.149 -5.048 2.564; H -0.980 -5.332 1.629; H -0.961 -5.820 3.118; O 1.129 -3.812 -0.717; H 0.550 -3.087 -0.384; H 1.878 -3.851 -0.076; O -2.610 -1.217 3.688; H -2.835 -0.713 4.483; H -2.840 -0.641 2.914; O 3.235 -3.835 1.105; H 3.242 -4.616 1.678; H 2.987 -3.084 1.695; O -3.233 -2.475 0.156; H -3.204 -3.202 -0.513; H -3.406 -2.931 1.018; O -2.923 -4.663 -1.485; H -2.636 -4.476 -2.391; H -2.131 -5.052 -1.039; O 3.263 0.289 4.181; H 3.192 0.075 5.124; H 2.707 1.077 4.070"}], "run_times": ["a search by a learned potential (OrbMol-v2, with a cheap continuum), with single points by B3LYP-D4 in C-PCM water in PySCF, 3 runs (3 to 20 atoms): 18 to 353 s each on 8 vCPUs (AMD EPYC).", "relaxation of the likeliest forms by B3LYP-D4 in C-PCM water, in PySCF, 2 runs (3 to 13 atoms): 17 to 305 s each on 4 vCPUs (AMD EPYC).", "a search by a learned potential (OrbMol-v2, with a cheap continuum), with single points and forces by B3LYP-D4 in C-PCM water in PySCF (13 atoms): 83 s on 8 vCPUs (AMD EPYC).", "vibrations by B3LYP-D4 in C-PCM water, in PySCF, 4 runs (3 to 13 atoms): 5 to 208 s each on 4 vCPUs (AMD EPYC).", "def2-TZVPD single points in PySCF, in four functionals in SMD water, and in ωB97M-V also in C-PCM and a vacuum, 6 runs (3 to 20 atoms): 11 to 558 s each on 4 vCPUs (AMD EPYC, Intel Xeon).", "a search of outer waters by a learned potential (OrbMol-v2, with a cheap continuum), 9 runs (46 to 63 atoms): 643 to 1,789 s each on 32 vCPUs (AMD EPYC, Intel Xeon).", "relaxation with outer waters by B3LYP-D4 in C-PCM water, in PySCF, 8 runs (46 to 60 atoms): 387 to 1,425 s each on 16 vCPUs (AMD EPYC, Intel Xeon).", "def2-TZVPD single points in PySCF, in three functionals in SMD water, 4 runs (46 to 49 atoms): 637 to 1,025 s each on 16 vCPUs (AMD EPYC).", "vibrations with outer waters by B3LYP-D4 in C-PCM water, in PySCF, 13 runs (49 to 63 atoms): 1,102 to 4,578 s each on 32 vCPUs (AMD EPYC, Intel Xeon).", "relaxation of the likeliest forms by B3LYP-D4 in C-PCM water, in PySCF (20 atoms): 108 s on 8 vCPUs (AMD EPYC).", "vibrations by B3LYP-D4 in C-PCM water, in PySCF, 3 runs (20 to 27 atoms): 416 to 1,171 s each on 16 vCPUs (AMD EPYC).", "def2-TZVPD single points in PySCF, in three functionals in SMD water, 5 runs (56 to 63 atoms): 689 to 1,625 s each on 32 vCPUs (AMD EPYC, Intel Xeon).", "a search by a learned potential (OrbMol-v2, with a cheap continuum), with single points and forces by B3LYP-D4 in C-PCM water in PySCF (30 atoms): 967 s on 16 vCPUs (AMD EPYC).", "relaxation of the likeliest forms by B3LYP-D4 in C-PCM water, in PySCF (30 atoms): 1,063 s on 16 vCPUs (AMD EPYC).", "def2-TZVPD single points in PySCF, in four functionals in SMD water, and in ωB97M-V also in C-PCM and a vacuum, 3 runs (24 to 27 atoms): 607 to 1,238 s each on 8 vCPUs (AMD EPYC).", "relaxation with outer waters by B3LYP-D4 in C-PCM water, in PySCF (63 atoms): 1,026 s on 32 vCPUs (AMD EPYC).", "ωB97M-V/def2-QZVPPD single point in SMD water, in PySCF, 2 runs (3 to 13 atoms): 8 to 141 s each on 4 vCPUs (AMD EPYC).", "ωB97M-V/def2-QZVPPD single point in SMD water, in PySCF (20 atoms): 255 s on 8 vCPUs (Intel Xeon).", "ωB97M-V/def2-QZVPPD single point in SMD water, in PySCF (27 atoms): 488 s on 16 vCPUs (AMD EPYC)."]}